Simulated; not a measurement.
{"formula": "Pd4Ag3Au2", "space_group": "C2/m", "property": "electric field gradients and quadrupole couplings", "method": {"name": "r²SCAN", "program": "our DFT code", "known_error": "These runs use's own PAW data, which differ from the ground state's."}, "notes": ["The gradients are for atoms at rest. Vzz is the tensor's principal value of largest size. A coupling is the size of eQVzz/h, for the isotope's tabulated quadrupole moment Q (Stone, IAEA, INDC(NDS)-0833, 2021). A site's number counts its element's sites in the structure's order.", "Spin–orbit coupling is left out, which can move the gradients at and beside Au. In our tests it moved some heavy elements' by next to nothing, and Bi's in Bi₂Se₃ by over half."], "structure": {"cell": {"a": 12.12, "b": 4.041, "c": 6.289, "beta": 108.77}, "sites": [["Pd", "4i", 0.2235, 0, 0.3365], ["Pd", "4i", 0.4428, 0, 0.6649], ["Ag", "2a", 0, 0, 0], ["Ag", "4i", 0.1109, 0, 0.6605], ["Au", "4i", 0.3346, 0, 0.9988]], "relaxed_in": "r²SCAN", "starting_structure": "a calculated one from the Alexandria database"}, "values": {"sites": {"Pd1": {"Vzz_1e21_V_per_m2": 0.7, "asymmetry": 0.35, "isotope": "105Pd", "quadrupole_coupling_size_MHz": 11.2, "highest_NQR_line_MHz": 3.27}, "Pd2": {"Vzz_1e21_V_per_m2": -1.26, "asymmetry": 0.37, "isotope": "105Pd", "quadrupole_coupling_size_MHz": 20.1, "highest_NQR_line_MHz": 5.89}, "Ag1": {"Vzz_1e21_V_per_m2": 2.19, "asymmetry": 0.41}, "Ag2": {"Vzz_1e21_V_per_m2": -1.18, "asymmetry": 0.43}, "Au": {"Vzz_1e21_V_per_m2": -3.46, "asymmetry": 0.46, "Vzz_axis": "towards a neighbouring Pd", "isotope": "197Au", "quadrupole_coupling_size_MHz": 45.8, "highest_NQR_line_MHz": 23.7}}}, "ground_state": {"method": "r²SCAN", "program": "our DFT code", "energy_above_hull_meV_per_atom": 12, "magnetic_order": "none"}, "notes_on_the_results": {"notes": ["By Löwdin's projections in our DFT code, Au's d orbitals hold 9.77 electrons, and dxy + dx²−y² − (dxz + dyz)/2 − dz² is 0.00, with z along the axis of Vzz. These counts move charge from anions to cations, so they compare only between sites with like neighbours, and to about 0.03 electron. A positive imbalance makes Vzz more positive, but uneven p orbitals, which aren't counted, often outweigh it.", "The gradient at Pd1 and Pd2 is what is left of large parts that cancel. In our repeats of gradients over 0.3 × 10²¹ V/m² that passed our other checks, our DFT code's and VASP's sizes differed by over a quarter at 3 of 36 sites of Pd.", "The gradient at Au is less sure than the known error says. Those of linear gold(I) were 11 to 38% too small, and those of square-planar gold(III) up to 1.9 mm/s off, most of all where the measured one is near zero.", "At Pd1, Pd2, Ag1 and Ag2, a coarser mesh of k-points may change the gradient by up to a quarter, or by 0.04 × 10²¹ V/m² where it is small.", "The remaining notes are on the crystal's structure and ground state.", "Another structure of this formula, one from Alexandria in space group C2/m too but with its atoms arranged differently, lies 11 meV per atom below the crystal."]}, "run_times": {"this_property": ["Our DFT code, r²SCAN single point with electric field gradients (9 atoms, 2,640 k-points): 97 s on 16 vCPUs (Intel Xeon).", "Our DFT code, r²SCAN single point with electric field gradients on a coarser k-mesh as a check (9 atoms, 1,375 k-points): 49 s on 16 vCPUs (Intel Xeon).", "Our DFT code, r²SCAN single point (9 atoms, 640 k-points): 14 s on 16 vCPUs (AMD EPYC).", "Together these used 43 vCPU-minutes."]}}